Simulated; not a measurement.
{"formula": "K4CrO4(NO3)2", "space_group": "P2_1/c", "property": "Bader charges", "method": {"name": "r²SCAN, with Bader's analysis of the density", "program": "our DFT code", "known_error": "In our tests on over 100 crystals, our DFT code's and VASP's mean charges of an element differed by 0.01 e in the median, and by about 0.3 e at most, in perchlorates, where our DFT code's match a calculation with all the electrons."}, "notes": ["Sites are numbered by element in the order of the structure's list, and are given only where an element's atoms differ by 0.05 e or more.", "A Bader charge is not an oxidation state: in a salt it's usually smaller, and in an alloy it also counts how the atoms share the space.", "Our own script averages the atoms' charges, and gives any maximum of the density on a bond between two like atoms of a non-metal or metalloid to those atoms.", "The remaining notes are on the crystal's structure and ground state.", "In a chromate or an alkali metal's vanadate, the gap in r²SCAN can be too wide, as four were by 15 to 23% in our tests."], "values": {"mean_charges_e": {"K": 0.89, "Cr": 2.16, "N": 0.89, "O": -0.75}, "charges_of_unlike_sites_e": {"O1": -0.98, "O2": -0.98, "O3": -0.6, "O4": -0.61, "O5": -0.59, "O6": -0.98, "O7": -0.96, "O8": -0.59, "O9": -0.61, "O10": -0.59}, "mean_basin_volumes_Å3": {"K": 19.3, "Cr": 7.2, "N": 5.7, "O": 16.5}}, "structure": {"cell": {"a": 10.083, "b": 11.1, "c": 9.745, "beta": 106.08}, "sites": [["K", "4e", 0.0781, 0.1273, 0.1076], ["K", "4e", 0.0957, 0.6264, 0.1126], ["K", "4e", 0.358, 0.1227, 0.5344], ["K", "4e", 0.3623, 0.6164, 0.5318], ["Cr", "4e", 0.2052, 0.6158, 0.8089], ["N", "4e", 0.1488, 0.1285, 0.7969], ["N", "4e", 0.4946, 0.1427, 0.2292], ["O", "4e", 0.1407, 0.6172, 0.6347], ["O", "4e", 0.1406, 0.501, 0.8755], ["O", "4e", 0.1434, 0.2265, 0.8588], ["O", "4e", 0.1488, 0.1279, 0.6681], ["O", "4e", 0.1526, 0.0311, 0.8625], ["O", "4e", 0.1631, 0.7415, 0.875], ["O", "4e", 0.373, 0.6009, 0.846], ["O", "4e", 0.3927, 0.5881, 0.2304], ["O", "4e", 0.4191, 0.1278, 0.1034], ["O", "4e", 0.4561, 0.2129, 0.3109]], "relaxed_in": "r²SCAN", "starting_structure": "a measured one from the Crystallography Open Database"}, "ground_state": {"method": "r²SCAN", "program": "our DFT code", "energy_above_hull_meV_per_atom": 0, "magnetic_order": "none"}, "run_times": {"this_property": ["Our DFT code, r²SCAN single point with Bader charges (68 atoms, 40 k-points): 68 s on 16 vCPUs (AMD EPYC)."]}}